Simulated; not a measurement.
{"material": "CuAl", "space_group": "C2/m (12)", "method": "Plane-wave PAW DFT in our DFT code, on a perfect, fully ordered crystal, which may really be disordered, or stable only at another pressure or temperature. The main method, r²SCAN, relaxed it at 0 K within its space group, and searched its primitive cell for a lower electronic or magnetic state. Its Fermi surface is in r²SCAN, PBEsol, LAK (the meta-GGA of Lebeda, Aschebrock and Kümmel) and HSE06, all from that structure and any moments, with no further search. Spin–orbit coupling is left out unless it's named. The interpolated bands were cut into sheets at a row of energies, for a thermal mean at 295 K, and Chambers's formula was summed over the electrons' semiclassical orbits on them, without magnetic breakdown. Except in any section on phonons, the scattering isn't calculated. Every state is assumed to have either the same mean free path λ or the same relaxation time, whose size then cancels from the weak-field Hall coefficient. In r²SCAN, PBEsol, LAK and HSE06 the sheets are the program's coarser ones, since the run with the usual ones failed. The Hall tensors for assumed scattering in r²SCAN, PBEsol, LAK and HSE06, at 295 K, and any bands' parts of them, come instead from further runs, in which our own code summed the weak-field limit of Chambers's formula over the sheets' triangles, with no orbits. Those sheets were cut at the usual accuracy, though in r²SCAN, PBEsol, LAK and HSE06 without the program's optional refinement.", "definitions": "The Hall tensor R is that of E = (R B) × J, and is negative for electrons. Its mean is a third of its trace. The Hall density is 1/|eR|, from that mean, and counts the carriers only for a single round pocket. ρλ is the resistivity times an equal path, and its mean is that of the mean conductivity. The Hall mobility is the size of the mean R over the mean resistivity, so in an anisotropic metal it mixes directions. It's left out where the anisotropy is extreme, or puts it above the mobility for every choice of axes. The ballistic conductance is per area of the named plane. x lies along a, y in the plane of a and b, and z at right angles to both.", "tests": "Our tests, as shares of a Hall tensor's largest component (or of 0.5e-10 m³/C, if that is more), for assumed scattering: in the main method, finer meshes and sheets moved about 4,000 metals' tensors at 0 K by a median 0.3%, about one in 100 by over 10%, and the worst by 56%. Our own sum over the triangles stands in for the orbits where the usual sheets failed, where ρλ differs over tenfold between directions, or where the tensors at 0 and 295 K lie very far apart. In PBEsol, VASP with BoltzTraP2 repeated 131 cells of up to 8 atoms within a median 2.5% for equal paths and 5% for equal times, though a tenth were over about 20% off, and the worst 73%. The finer settings moved the mean transverse magnetoresistance at 100 T nm by a median 0.3% of itself and up to 20%, where it's over 0.001%. HSE06's k-mesh is twice as coarse as the others', and neither it nor the phonons' meshes were tested.", "lab_check": "Our Hall coefficients missed their lab check, which was fixed beforehand for equal paths. In 15 nonmagnetic compounds at room temperature, two of them silicides and none an aluminide, the main method's differed from the measured ones by a median 59%, with one sign wrong, and 5 of 14 elements' signs were wrong too. For equal times the compounds' differed by 57%, with no sign wrong. With the phonons' own scattering they differed by 39%, with no sign wrong, in the 14 that gave a value. Most of the measurements are of films or were read off figures, and three doubtful ones were left out. Other studies of three of our worst misses, which we looked for only afterwards, differ from those used by up to tenfold and lie nearer to ours, so these figures may overstate our errors up to twofold.", "series": ["The Al–Cu system: Hall coefficients"], "doubts": ["Some of these results are doubtful; see the notes after them."], "with_the_phonons'_scattering": {"method": "The linearised Boltzmann equation was solved at 295 K, at each functional's own 0 K lattice and without spin–orbit coupling, with harmonic phonons and their couplings from density-functional perturbation theory. It leaves out thermal expansion, anharmonicity, defects and all other scattering. The mean free path is ρλ over the resistivity, averaged over three axes.", "by_method": {"r²SCAN": {"Hall_coefficient_1e-10_m3_C": {"xx": 0.617, "xz": 0.242, "yy": 0.382, "zx": 0.347, "zz": 1.24, "mean": 0.746}, "resistivity_uohm_cm": {"xx": 5.74, "xz": 0.68, "yy": 3.98, "zx": 0.68, "zz": 4.81, "mean": 4.69}, "mean_free_path_nm": 26.1, "Hall_mobility_cm2_V_s": 16.0, "cell_lengths_A": [11.975, 4.066, 6.854]}}, "the_resistivity's_lab_check": "This method missed its lab check. At room temperature the main method differed from the measured phonon-limited resistivities of 10 compounds by a factor of 1.6 on average (7 too low). Studies of one compound can differ by 70%. It differed from 16 less certain values, most of which include defects' resistance, by a factor of 1.9 on average (15 too low)."}, "Hall_coefficient_at_295_K_for_assumed_scattering_1e-10_m3_C": {"r²SCAN": {"equal_mean_free_paths": {"xx": 1.41, "xz": 0.241, "yy": 0.504, "zx": 0.405, "zz": 2.1, "mean": 1.34}, "equal_relaxation_times": {"xx": 0.755, "xz": 0.319, "yy": 0.25, "zx": 0.509, "zz": 1.29, "mean": 0.764}}, "PBEsol": {"equal_mean_free_paths": {"xx": 1.43, "xz": 0.189, "yy": 0.369, "zx": 0.317, "zz": 1.98, "mean": 1.26}, "equal_relaxation_times": {"xx": 0.788, "xz": 0.29, "yy": 0.182, "zx": 0.44, "zz": 1.16, "mean": 0.709}}, "LAK": {"equal_mean_free_paths": {"xx": 1.33, "xz": 0.276, "yy": 0.861, "zx": 0.464, "zz": 2.09, "mean": 1.42}, "equal_relaxation_times": {"xx": 0.71, "xz": 0.346, "yy": 0.347, "zx": 0.56, "zz": 1.32, "mean": 0.791}}, "HSE06": {"equal_mean_free_paths": {"xx": 1.33, "xz": 0.265, "yy": 0.981, "zx": 0.436, "zz": 2.02, "mean": 1.44}, "equal_relaxation_times": {"xx": 0.639, "xz": 0.328, "yy": 0.26, "zx": 0.517, "zz": 1.14, "mean": 0.679}}}, "its_mean_for_equal_paths": {"sign": "All 4 methods with a value have it positive, though they share that assumption.", "range_across_methods_1e-10_m3_C": 0.18, "as_percent_of_their_mean_size": 13.0}, "from_that_mean": {"r²SCAN": {"sign": "as of holes", "Hall_density_1e22_per_cm3": 4.67, "Hall_density_per_atom": 0.639, "Hall_mobility_for_each_nm_of_path_cm2_V_s": 1.09}, "PBEsol": {"sign": "as of holes", "Hall_density_1e22_per_cm3": 4.96, "Hall_density_per_atom": 0.678, "Hall_mobility_for_each_nm_of_path_cm2_V_s": 1.04}, "LAK": {"sign": "as of holes", "Hall_density_1e22_per_cm3": 4.38, "Hall_density_per_atom": 0.6, "Hall_mobility_for_each_nm_of_path_cm2_V_s": 1.16}, "HSE06": {"sign": "as of holes", "Hall_density_1e22_per_cm3": 4.32, "Hall_density_per_atom": 0.592, "Hall_mobility_for_each_nm_of_path_cm2_V_s": 1.18}}, "by_band_in_r²SCAN_for_equal_paths": {"about": "The bands near the Fermi level, upwards in energy, but for those with next to no part. Two that a screw axis sticks together on a face of the zone count as one.", "bands": [{"percent_of_the_conductivity": 11.0, "part_of_the_mean_Hall_coefficient_1e-10_m3_C": 0.516}, {"percent_of_the_conductivity": 17.8, "part_of_the_mean_Hall_coefficient_1e-10_m3_C": 0.881}, {"percent_of_the_conductivity": 28.5, "part_of_the_mean_Hall_coefficient_1e-10_m3_C": 1.06}, {"percent_of_the_conductivity": 42.7, "part_of_the_mean_Hall_coefficient_1e-10_m3_C": -1.11}, {"percent_of_the_conductivity": 0.0, "part_of_the_mean_Hall_coefficient_1e-10_m3_C": -0.005}]}, "magnetoresistance": {"about": "The rise of the resistivity in a field, in % and to no finer than 0.001, for equal paths. It depends only on the field times the path. A mean is over fields and currents along x, y and z. These values have no lab check.", "transverse_mean": {"r²SCAN": {"100 T nm": 1.7, "1000 T nm": 33.0}, "PBEsol": {"100 T nm": 1.8, "1000 T nm": 35.0}, "LAK": {"100 T nm": 1.7, "1000 T nm": 33.0}, "HSE06": {"100 T nm": 1.8, "1000 T nm": 33.0}}, "longitudinal_mean": {"r²SCAN": {"100 T nm": 0.88, "1000 T nm": 17.0}, "PBEsol": {"100 T nm": 0.95, "1000 T nm": 18.0}, "LAK": {"100 T nm": 0.86, "1000 T nm": 17.0}, "HSE06": {"100 T nm": 0.96, "1000 T nm": 18.0}}, "in_r²SCAN_at_100_T_nm": {"field along x": {"current along x": 1.1, "current along y": 1.4, "current along z": 2.4}, "field along y": {"current along x": 2.0, "current along y": 0.65, "current along z": 1.6}, "field along z": {"current along x": 1.6, "current along y": 1.4, "current along z": 0.91}}}, "Fermi_surface": {"r²SCAN": {"rho_lambda_1e-16_ohm_m2": {"xx": 14.8, "xz": 1.93, "yy": 11.0, "zx": 1.93, "zz": 12.0, "mean": 12.2}, "mean_speed_1e5_m_s": 11.6, "ballistic_conductance_1e15_S_m2": {"(001)": 0.62, "(100)": 0.551, "(010)": 0.63, "(110)": 0.629, "(101)": 0.584, "(011)": 0.661, "(111)": 0.631}}, "PBEsol": {"rho_lambda_1e-16_ohm_m2": {"xx": 14.6, "xz": 1.88, "yy": 10.8, "zx": 1.88, "zz": 11.9, "mean": 12.1}, "mean_speed_1e5_m_s": 11.1, "ballistic_conductance_1e15_S_m2": {"(001)": 0.628, "(100)": 0.558, "(010)": 0.64, "(110)": 0.639, "(101)": 0.591, "(011)": 0.67, "(111)": 0.64}}, "LAK": {"rho_lambda_1e-16_ohm_m2": {"xx": 14.9, "xz": 1.99, "yy": 11.0, "zx": 1.99, "zz": 12.2, "mean": 12.3}, "mean_speed_1e5_m_s": 11.6, "ballistic_conductance_1e15_S_m2": {"(001)": 0.615, "(100)": 0.546, "(010)": 0.629, "(110)": 0.626, "(101)": 0.579, "(011)": 0.657, "(111)": 0.627}}, "HSE06": {"rho_lambda_1e-16_ohm_m2": {"xx": 14.8, "xz": 1.95, "yy": 10.8, "zx": 1.95, "zz": 12.1, "mean": 12.2}, "mean_speed_1e5_m_s": 13.4, "ballistic_conductance_1e15_S_m2": {"(001)": 0.619, "(100)": 0.551, "(010)": 0.635, "(110)": 0.633, "(101)": 0.584, "(011)": 0.665, "(111)": 0.634}}}, "at_0_K": {"Hall_coefficient_1e-10_m3_C": {"r²SCAN": {"equal_mean_free_paths": {"xx": 1.42, "xz": 0.25, "yy": 0.32, "zx": 0.419, "zz": 2.12, "mean": 1.28}, "equal_relaxation_times": {"xx": 0.727, "xz": 0.322, "yy": 0.251, "zx": 0.519, "zz": 1.29, "mean": 0.758}}}, "largest_change_of_a_component_with_finer_meshes_and_sheets_in_r²SCAN": {"equal_mean_free_paths": {"1e-10_m3_C": 0.002, "percent_of_the_largest_component": 0.1}, "equal_relaxation_times": {"1e-10_m3_C": 0.002, "percent_of_the_largest_component": 0.2}}}, "copper_calculated_likewise": {"Hall_coefficient_at_295_K_1e-10_m3_C": {"with_the_phonons'_scattering": {"r²SCAN": -0.399, "PBEsol": -0.389, "RPBE": -0.477}, "equal_mean_free_paths": {"r²SCAN": -0.357, "PBEsol": -0.358, "LAK": -0.35, "HSE06": -0.375}, "equal_relaxation_times": {"r²SCAN": -0.452, "PBEsol": -0.453, "LAK": -0.444, "HSE06": -0.472}}, "transverse_magnetoresistance_at_100_T_nm_percent": {"r²SCAN": 0.027, "PBEsol": 0.027, "LAK": 0.027, "HSE06": 0.028}}, "structure_in_r²SCAN": {"conventional_cell": {"lengths_A": [11.975, 4.0657, 6.8544], "angles_deg": [90.0, 124.89, 90.0]}, "primitive_vectors_A": [[5.9875, -2.0328, 0.0], [5.9875, 2.0328, 0.0], [-3.9204, 0.0, 5.6226]], "fractional_sites": [["Al", 0.5, 0.5, 0.5], ["Al", 0.1558, 0.1558, 0.4616], ["Al", 0.8442, 0.8442, 0.5384], ["Al", 0.3775, 0.3775, 0.9955], ["Al", 0.6225, 0.6225, 0.0045], ["Cu", 0.0, 0.0, 0.0], ["Cu", 0.2579, 0.2579, 0.2402], ["Cu", 0.7421, 0.7421, 0.7598], ["Cu", 0.1088, 0.1088, 0.772], ["Cu", 0.8912, 0.8912, 0.228]]}, "notes_on_the_results": {"doubts": ["In HSE06 the program warned of a possible lower state, with a gap or unpaired spins, though true metals can get that warning too. None was searched for."]}, "run_times": ["r²SCAN relaxation of the crystal, with a search for lower electronic states, in our DFT code (10 atoms): 187 s on 32 vCPUs (AMD EPYC).", "r²SCAN Fermi sheets at 295 K, with their orbits in a magnetic field, in our DFT code, in which at least one calculation stopped for want of memory: 129 s on 16 vCPUs (AMD EPYC).", "r²SCAN Fermi sheets at 295 K, with their orbits in a magnetic field, in our DFT code (10 atoms): 117 s on 16 vCPUs (Intel Xeon).", "r²SCAN Fermi sheets at 0 K, with their orbits in a magnetic field, in our DFT code, 2 runs (10 atoms): 43 to 115 s each on 16 vCPUs (AMD EPYC).", "PBEsol Fermi sheets at 295 K, with their orbits in a magnetic field, in our DFT code, in which at least one calculation stopped for want of memory: 204 s on 16 vCPUs (Intel Xeon).", "PBEsol Fermi sheets at 295 K, with their orbits in a magnetic field, in our DFT code (10 atoms): 43 s on 16 vCPUs (AMD EPYC).", "LAK Fermi sheets at 295 K, with their orbits in a magnetic field, in our DFT code, in which at least one calculation stopped for want of memory: 167 s on 16 vCPUs (AMD EPYC).", "LAK Fermi sheets at 295 K, with their orbits in a magnetic field, in our DFT code (10 atoms): 73 s on 16 vCPUs (Intel Xeon).", "HSE06 Fermi sheets at 295 K, with their orbits in a magnetic field, in our DFT code, in which at least one calculation stopped for want of memory: 556 s on 16 vCPUs (Intel Xeon).", "HSE06 Fermi sheets at 295 K, with their orbits in a magnetic field, in our DFT code (10 atoms): 75 s on 16 vCPUs (AMD EPYC).", "r²SCAN phonons and their Hall coefficient, in our DFT code (10 atoms): 15,710 s on 32 vCPUs (Intel Xeon).", "r²SCAN Fermi sheets at 295 K, for the sum over their triangles, in our DFT code (10 atoms): 155 s on 16 vCPUs (Intel Xeon).", "PBEsol Fermi sheets at 295 K, for the sum over their triangles, in our DFT code (10 atoms): 68 s on 16 vCPUs (Intel Xeon).", "LAK Fermi sheets at 295 K, for the sum over their triangles, in our DFT code (10 atoms): 58 s on 16 vCPUs (AMD EPYC).", "HSE06 Fermi sheets at 295 K, for the sum over their triangles, in our DFT code (10 atoms): 159 s on 16 vCPUs (AMD EPYC)."]}